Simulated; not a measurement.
{"material": "amorphous B₀.₆Si₀.₄N₁.₁₃ on 3C-SiC", "family": "amorphous insulators on silicon, germanium and other cubic channels", "design": {"channel": "3C-SiC", "host": "B", "guest": "Si", "share": 0.4, "nitrogen": 1}, "what": "one periodic stack of amorphous B₀.₆Si₀.₄N₁.₁₃ and 3C-SiC(001), with two interfaces", "formula": "B35C60N79Si93", "method": "A stack is periodic, with two abrupt interfaces on 3C-SiC(001), and has no native oxide, interlayer, hydrogen or fixed charge. Both of the channel's faces end in Si. The insulator has just enough extra anions to take the electrons of the faces' cut bonds. The insulator was melted and quenched between the faces by the learned potential PET-MAD, with every mass set to 25 u, under restraints that keep the channel whole, its back bonds free of anions, the anions apart and the film unpolarised. Then r²SCAN relaxed it for up to about eight steps at one k-point, with the channel's inner planes held, and lined up the two sides by the potentials at their atoms. The insulator's edges are medians over 4 cells of the glass alone, which PET-MAD quenched and r²SCAN relaxed. They are from PBE0 with 1/ε∞ of exact exchange, in one snapshot of PET-MAD's zero-point and 300 K vibrations. The channel's edges are HSE06's at r²SCAN's lattice, with the valence edge raised as spin–orbit coupling raises r²SCAN's. The code is our DFT code, but for the channel's lattice and spin–orbit shift and the glass's ε∞, which are VASP's.", "check_against_measurements": {"summary": "This method failed its check, against internal photoemission from one group on 12 channels and photoemission from seven groups on silicon. Between channels, a change in the insulator's conduction edge over the channel's valence edge was 0.68 eV off (root mean square), where 0.5 was allowed and predicting no change gives 0.70. A change of insulator was 0.69 eV off for electrons, against 0.64, and 0.87 for holes, against 0.92. Without silica, both were about twice as far off as predicting no change. Against internal photoemission, the conduction edges of insulators other than silica lay 0.5 eV too low on silicon, on average, and 0.5 eV too high on germanium. Barriers for holes were 0.7 eV too high on average, and Al₂O₃'s and HfO₂'s on silicon 0.9 to 2.3 eV too high. Nine of the alloy channels weren't compared, SiGe among them. The channel's gap, which the barrier for electrons subtracts, is unchecked, as are the density, the permittivity and the bonds.", "properties": {}}, "caveats": ["The potential feels no long-range field, and it sets where the ions near the interface end up, and so the interface's dipole. Melting eight pairs again in r²SCAN moved their mean barriers by up to 0.7 eV, and the standard errors leave that out.", "A stack has a gap if r²SCAN gives it over 0.3 eV at its one k-point. The others are averaged in, and the mean is unsound if they are the majority.", "By our own rule, a cell is partly crystallised if its cations' strongest Bragg peak is over half a perfect crystal's. Glassy ones have 0.15 to 0.4 of it, and some lie between.", "The hybrid's gaps of these glasses can miss those of real films by about 2 eV either way. Silica's is 9.9 eV against a measured 8.9 (Afanas'ev and Stesmans, 2000)."], "this_stack": {"electron_barrier_ev": 2.381, "hole_barrier_ev": 0.297, "r2scan_gap_at_one_k_point_ev": 0.148}, "mean_of_all_stacks": {"electron_barrier_ev": 2.772, "hole_barrier_ev": -0.095, "percent_with_a_gap": 60.0}, "partly_crystallised": false, "strongest_bragg_peak_of_the_cations": 0.206, "mean_atom_of_the_channel_faces": {"bonds_to_insulator_anions": 2.0, "bonds_to_insulator_cations": 0.15, "bonds_along_the_face": 0.0, "share_with_under_four_bonds": 0.0}, "largest_force_left_ev_angstrom": 0.238, "quench_ps": 13.8, "structure_from_learned_potential": {"lattice_angstrom": [[8.708, 4.354, 0.0], [-4.354, 8.708, 0.0], [0.0, 0.0, 29.674]], "sites_fractional": [["Si", 0.9949, 0.0131, 0.4426], ["Si", 0.2863, 0.1075, 0.441], ["Si", 0.1931, 0.4036, 0.4403], ["Si", 0.4999, 0.5082, 0.4435], ["Si", 0.3965, 0.807, 0.4383], ["Si", 0.6948, 0.9057, 0.4399], ["Si", 0.5866, 0.2077, 0.4388], ["Si", 0.8962, 0.304, 0.4398], ["Si", 0.8007, 0.607, 0.4431], ["Si", 0.1017, 0.7065, 0.4384], ["C", 0.2455, 0.2552, 0.4022], ["C", 0.3434, 0.9565, 0.4037], ["C", 0.4489, 0.6533, 0.4043], ["C", 0.5481, 0.3598, 0.4039], ["C", 0.6405, 0.0532, 0.4032], ["C", 0.7494, 0.7538, 0.405], ["C", 0.8476, 0.4566, 0.4051], ["C", 0.9451, 0.1542, 0.4025], ["C", 0.0477, 0.8589, 0.4049], ["C", 0.1495, 0.5544, 0.4034], ["Si", 0.0971, 0.2011, 0.3667], ["Si", 0.1969, 0.9029, 0.3668], ["Si", 0.3006, 0.6, 0.3668], ["Si", 0.398, 0.3025, 0.3671], ["Si", 0.4951, 0.0013, 0.3666], ["Si", 0.6001, 0.7008, 0.3673], ["Si", 0.6997, 0.4023, 0.3673], ["Si", 0.7963, 0.101, 0.3671], ["Si", 0.8997, 0.8027, 0.3675], ["Si", 0.9991, 0.5013, 0.3671], ["C", 0.15, 0.05, 0.3301], ["C", 0.45, 0.15, 0.3301], ["C", 0.35, 0.45, 0.3301], ["C", 0.65, 0.55, 0.3301], ["C", 0.55, 0.85, 0.3301], ["C", 0.85, 0.95, 0.3301], ["C", 0.75, 0.25, 0.3301], ["C", 0.05, 0.35, 0.3301], ["C", 0.95, 0.65, 0.3301], ["C", 0.25, 0.75, 0.3301], ["Si", 0.0, 0.0, 0.2935], ["Si", 0.3, 0.1, 0.2935], ["Si", 0.2, 0.4, 0.2935], ["Si", 0.5, 0.5, 0.2935], ["Si", 0.4, 0.8, 0.2935], ["Si", 0.7, 0.9, 0.2935], ["Si", 0.6, 0.2, 0.2935], ["Si", 0.9, 0.3, 0.2935], ["Si", 0.8, 0.6, 0.2935], ["Si", 0.1, 0.7, 0.2935], ["C", 0.25, 0.25, 0.2568], ["C", 0.35, 0.95, 0.2568], ["C", 0.45, 0.65, 0.2568], ["C", 0.55, 0.35, 0.2568], ["C", 0.65, 0.05, 0.2568], ["C", 0.75, 0.75, 0.2568], ["C", 0.85, 0.45, 0.2568], ["C", 0.95, 0.15, 0.2568], ["C", 0.05, 0.85, 0.2568], ["C", 0.15, 0.55, 0.2568], ["Si", 0.1, 0.2, 0.2201], ["Si", 0.2, 0.9, 0.2201], ["Si", 0.3, 0.6, 0.2201], ["Si", 0.4, 0.3, 0.2201], ["Si", 0.5, 1.0, 0.2201], ["Si", 0.6, 0.7, 0.2201], ["Si", 0.7, 0.4, 0.2201], ["Si", 0.8, 0.1, 0.2201], ["Si", 0.9, 0.8, 0.2201], ["Si", 1.0, 0.5, 0.2201], ["C", 0.15, 0.05, 0.1834], ["C", 0.45, 0.15, 0.1834], ["C", 0.35, 0.45, 0.1834], ["C", 0.65, 0.55, 0.1834], ["C", 0.55, 0.85, 0.1834], ["C", 0.85, 0.95, 0.1834], ["C", 0.75, 0.25, 0.1834], ["C", 0.05, 0.35, 0.1834], ["C", 0.95, 0.65, 0.1834], ["C", 0.25, 0.75, 0.1834], ["Si", 0.0, 0.0, 0.1467], ["Si", 0.3, 0.1, 0.1467], ["Si", 0.2, 0.4, 0.1467], ["Si", 0.5, 0.5, 0.1467], ["Si", 0.4, 0.8, 0.1467], ["Si", 0.7, 0.9, 0.1467], ["Si", 0.6, 0.2, 0.1467], ["Si", 0.9, 0.3, 0.1467], ["Si", 0.8, 0.6, 0.1467], ["Si", 0.1, 0.7, 0.1467], ["C", 0.25, 0.25, 0.11], ["C", 0.35, 0.95, 0.11], ["C", 0.45, 0.65, 0.11], ["C", 0.55, 0.35, 0.11], ["C", 0.65, 0.05, 0.11], ["C", 0.75, 0.75, 0.11], ["C", 0.85, 0.45, 0.11], ["C", 0.95, 0.15, 0.11], ["C", 0.05, 0.85, 0.11], ["C", 0.15, 0.55, 0.11], ["Si", 0.1014, 0.1932, 0.0733], ["Si", 0.2015, 0.8937, 0.0733], ["Si", 0.3006, 0.5969, 0.0736], ["Si", 0.4005, 0.2979, 0.0735], ["Si", 0.4995, 0.9996, 0.074], ["Si", 0.5993, 0.7003, 0.0737], ["Si", 0.7011, 0.3997, 0.0729], ["Si", 0.8023, 0.097, 0.0733], ["Si", 0.9013, 0.797, 0.0729], ["Si", 0.9996, 0.4967, 0.0723], ["C", 0.1531, 0.0403, 0.0362], ["C", 0.4511, 0.1466, 0.0358], ["C", 0.3505, 0.4467, 0.0366], ["C", 0.6487, 0.5501, 0.036], ["C", 0.5478, 0.852, 0.0366], ["C", 0.8548, 0.9459, 0.0354], ["C", 0.75, 0.2472, 0.0352], ["C", 0.0494, 0.3428, 0.0359], ["C", 0.9519, 0.6458, 0.0328], ["C", 0.251, 0.7417, 0.0357], ["Si", 0.0131, 0.9761, 0.9968], ["Si", 0.3026, 0.0898, 0.9999], ["Si", 0.203, 0.3891, 0.0009], ["Si", 0.4972, 0.5007, 0.9993], ["Si", 0.4008, 0.7956, 0.9996], ["Si", 0.6977, 0.9073, 0.0017], ["Si", 0.5959, 0.2051, 0.9994], ["Si", 0.9089, 0.2692, 0.9999], ["Si", 0.7907, 0.6175, 0.999], ["Si", 0.1072, 0.6889, 0.9957], ["Si", 0.2341, 0.9607, 0.8037], ["B", 0.8749, 0.2497, 0.6907], ["N", 0.4837, 0.6912, 0.7118], ["Si", 0.5325, 0.8858, 0.5255], ["N", 0.7438, 0.5748, 0.7584], ["N", 0.6179, 0.0388, 0.5312], ["B", 0.2867, 0.0062, 0.7057], ["B", 0.7426, 0.3777, 0.8417], ["N", 0.6454, 0.8835, 0.7278], ["N", 0.4451, 0.6459, 0.9677], ["N", 0.5927, 0.4833, 0.5742], ["N", 0.0112, 0.3008, 0.6918], ["N", 0.8361, 0.9756, 0.4716], ["Si", 0.6196, 0.2918, 0.7538], ["B", 0.8086, 0.0879, 0.8553], ["Si", 0.5232, 0.3486, 0.9104], ["B", 0.5116, 0.3909, 0.6726], ["Si", 0.6913, 0.8274, 0.8597], ["N", 0.3002, 0.7496, 0.8881], ["N", 0.0175, 0.5751, 0.8938], ["N", 0.9852, 0.0994, 0.7507], ["B", 0.8576, 0.4916, 0.7793], ["B", 0.1511, 0.6314, 0.5827], ["N", 0.1472, 0.5287, 0.9673], ["N", 0.3693, 0.3147, 0.8199], ["N", 0.6277, 0.8243, 0.809], ["N", 0.9278, 0.1267, 0.8835], ["N", 0.8682, 0.8293, 0.7693], ["N", 0.5431, 0.4129, 0.7202], ["Si", 0.933, 0.2289, 0.5899], ["N", 0.6145, 0.3215, 0.6421], ["N", 0.6972, 0.0103, 0.8799], ["Si", 0.6729, 0.6022, 0.5353], ["N", 0.753, 0.9621, 0.6003], ["B", 0.9364, 0.6874, 0.8861], ["N", 0.1745, 0.0543, 0.9021], ["B", 0.976, 0.6582, 0.5178], ["N", 0.461, 0.4977, 0.8855], ["N", 0.1974, 0.3375, 0.7455], ["N", 0.0812, 0.8372, 0.9614], ["B", 0.2259, 0.2245, 0.5697], ["N", 0.1203, 0.6946, 0.5383], ["B", 0.1233, 0.2385, 0.5004], ["N", 0.857, 0.7816, 0.8711], ["Si", 0.5575, 0.5775, 0.7444], ["N", 0.5025, 0.1528, 0.7495], ["N", 0.3432, 0.872, 0.5409], ["Si", 0.0832, 0.4408, 0.7179], ["B", 0.3841, 0.1108, 0.7752], ["N", 0.6311, 0.3644, 0.8088], ["Si", 0.2261, 0.8925, 0.9246], ["N", 0.8354, 0.4092, 0.6024], ["N", 0.6501, 0.5643, 0.4771], ["N", 0.8398, 0.9275, 0.6739], ["B", 0.1016, 0.4895, 0.9233], ["N", 0.3518, 0.3123, 0.5597], ["Si", 0.2371, 0.2219, 0.9147], ["B", 0.866, 0.0248, 0.6363], ["B", 0.7011, 0.6877, 0.9336], ["B", 0.8516, 0.7829, 0.6608], ["N", 0.5408, 0.8543, 0.4689], ["N", 0.0743, 0.9874, 0.8287], ["B", 0.7065, 0.8472, 0.7712], ["N", 0.6464, 0.0556, 0.9672], ["N", 0.879, 0.423, 0.8245], ["B", 0.7123, 0.9637, 0.6938], ["B", 0.5151, 0.0613, 0.7113], ["N", 0.7867, 0.253, 0.7357], ["B", 0.6838, 0.4014, 0.6054], ["B", 0.8596, 0.1634, 0.766], ["Si", 0.4456, 0.663, 0.9089], ["N", 0.1647, 0.5506, 0.6798], ["N", 0.7447, 0.7697, 0.9714], ["B", 0.7163, 0.0565, 0.5677], ["N", 0.1344, 0.0829, 0.4738], ["Si", 0.7614, 0.1118, 0.5028], ["N", 0.1741, 0.5248, 0.8206], ["B", 0.1385, 0.0654, 0.6308], ["B", 0.2958, 0.9764, 0.5677], ["B", 0.5056, 0.8302, 0.714], ["Si", 0.4855, 0.4442, 0.8304], ["B", 0.7166, 0.8197, 0.5934], ["N", 0.0889, 0.2575, 0.5541], ["N", 0.4188, 0.9473, 0.6996], ["N", 0.6272, 0.0812, 0.6797], ["N", 0.2488, 0.0831, 0.5918], ["Si", 0.2764, 0.4215, 0.7874], ["N", 0.2579, 0.061, 0.7523], ["Si", 0.4131, 0.4539, 0.5898], ["N", 0.4323, 0.1723, 0.4705], ["N", 0.1293, 0.3603, 0.8967], ["Si", 0.274, 0.6767, 0.8259], ["N", 0.2437, 0.799, 0.7908], ["B", 0.6776, 0.1954, 0.6555], ["N", 0.4165, 0.558, 0.7923], ["N", 0.8253, 0.1806, 0.6481], ["Si", 0.8889, 0.6777, 0.7409], ["N", 0.249, 0.7603, 0.4694], ["N", 0.0374, 0.6272, 0.6131], ["N", 0.3669, 0.0675, 0.8225], ["N", 0.9576, 0.6617, 0.4697], ["N", 0.784, 0.7205, 0.6229], ["N", 0.6954, 0.3587, 0.8878], ["N", 0.9444, 0.6966, 0.6862], ["N", 0.6036, 0.737, 0.9], ["Si", 0.1201, 0.1763, 0.7228], ["N", 0.9613, 0.1205, 0.9698], ["Si", 0.9455, 0.9719, 0.789], ["B", 0.2769, 0.5279, 0.6481], ["N", 0.7592, 0.5502, 0.9446], ["B", 0.9178, 0.1842, 0.929], ["N", 0.7408, 0.2479, 0.467], ["N", 0.3474, 0.9385, 0.9662], ["N", 0.003, 0.0669, 0.6149], ["N", 0.5447, 0.3506, 0.9678], ["N", 0.8693, 0.3202, 0.9453], ["N", 0.1846, 0.0696, 0.6776], ["B", 0.7762, 0.4149, 0.9261], ["B", 0.3834, 0.1921, 0.8465], ["B", 0.6658, 0.0361, 0.9226], ["Si", 0.8767, 0.581, 0.5984], ["Si", 0.0427, 0.4547, 0.8516], ["N", 0.2788, 0.5773, 0.5999], ["N", 0.9808, 0.5322, 0.754], ["N", 0.0471, 0.3436, 0.4697], ["N", 0.8115, 0.1651, 0.5541], ["N", 0.3502, 0.4497, 0.4715], ["N", 0.4096, 0.2168, 0.8949], ["B", 0.0553, 0.0547, 0.871], ["N", 0.2511, 0.241, 0.9714], ["N", 0.3966, 0.4384, 0.6482], ["Si", 0.3418, 0.2967, 0.5021], ["B", 0.234, 0.7711, 0.5169], ["B", 0.0518, 0.6294, 0.6613], ["N", 0.8138, 0.0885, 0.807], ["N", 0.6268, 0.7682, 0.5555], ["N", 0.8549, 0.6143, 0.5423]]}, "structure_after_r2scan": {"lattice_angstrom": [[8.708, 4.354, 0.0], [-4.354, 8.708, 0.0], [0.0, 0.0, 29.674]], "sites_fractional": [["Si", 0.997, 0.0108, 0.4425], ["Si", 0.2894, 0.1059, 0.4408], ["Si", 0.1954, 0.4034, 0.44], ["Si", 0.5019, 0.5067, 0.4433], ["Si", 0.398, 0.806, 0.4387], ["Si", 0.6964, 0.9034, 0.4397], ["Si", 0.5897, 0.2061, 0.4385], ["Si", 0.8988, 0.3025, 0.44], ["Si", 0.803, 0.6052, 0.443], ["Si", 0.103, 0.7057, 0.4386], ["C", 0.2477, 0.2543, 0.4022], ["C", 0.3453, 0.955, 0.4037], ["C", 0.45, 0.6524, 0.4044], ["C", 0.55, 0.3587, 0.4038], ["C", 0.6421, 0.0517, 0.4031], ["C", 0.7508, 0.7521, 0.4048], ["C", 0.8492, 0.4551, 0.4051], ["C", 0.9465, 0.1529, 0.4027], ["C", 0.0489, 0.8573, 0.4047], ["C", 0.1506, 0.554, 0.4033], ["Si", 0.0983, 0.2011, 0.3669], ["Si", 0.198, 0.9025, 0.367], ["Si", 0.3014, 0.6, 0.367], ["Si", 0.399, 0.3023, 0.3672], ["Si", 0.4962, 0.001, 0.3667], ["Si", 0.6006, 0.7005, 0.3675], ["Si", 0.7007, 0.402, 0.3674], ["Si", 0.7974, 0.1007, 0.3672], ["Si", 0.9005, 0.8021, 0.3676], ["Si", 0.9999, 0.5011, 0.3673], ["C", 0.15, 0.05, 0.3301], ["C", 0.45, 0.15, 0.3301], ["C", 0.35, 0.45, 0.3301], ["C", 0.65, 0.55, 0.3301], ["C", 0.55, 0.85, 0.3301], ["C", 0.85, 0.95, 0.3301], ["C", 0.75, 0.25, 0.3301], ["C", 0.05, 0.35, 0.3301], ["C", 0.95, 0.65, 0.3301], ["C", 0.25, 0.75, 0.3301], ["Si", 0.0, 0.0, 0.2935], ["Si", 0.3, 0.1, 0.2935], ["Si", 0.2, 0.4, 0.2935], ["Si", 0.5, 0.5, 0.2935], ["Si", 0.4, 0.8, 0.2935], ["Si", 0.7, 0.9, 0.2935], ["Si", 0.6, 0.2, 0.2935], ["Si", 0.9, 0.3, 0.2935], ["Si", 0.8, 0.6, 0.2935], ["Si", 0.1, 0.7, 0.2935], ["C", 0.25, 0.25, 0.2568], ["C", 0.35, 0.95, 0.2568], ["C", 0.45, 0.65, 0.2568], ["C", 0.55, 0.35, 0.2568], ["C", 0.65, 0.05, 0.2568], ["C", 0.75, 0.75, 0.2568], ["C", 0.85, 0.45, 0.2568], ["C", 0.95, 0.15, 0.2568], ["C", 0.05, 0.85, 0.2568], ["C", 0.15, 0.55, 0.2568], ["Si", 0.1, 0.2, 0.2201], ["Si", 0.2, 0.9, 0.2201], ["Si", 0.3, 0.6, 0.2201], ["Si", 0.4, 0.3, 0.2201], ["Si", 0.5, 1.0, 0.2201], ["Si", 0.6, 0.7, 0.2201], ["Si", 0.7, 0.4, 0.2201], ["Si", 0.8, 0.1, 0.2201], ["Si", 0.9, 0.8, 0.2201], ["Si", 1.0, 0.5, 0.2201], ["C", 0.15, 0.05, 0.1834], ["C", 0.45, 0.15, 0.1834], ["C", 0.35, 0.45, 0.1834], ["C", 0.65, 0.55, 0.1834], ["C", 0.55, 0.85, 0.1834], ["C", 0.85, 0.95, 0.1834], ["C", 0.75, 0.25, 0.1834], ["C", 0.05, 0.35, 0.1834], ["C", 0.95, 0.65, 0.1834], ["C", 0.25, 0.75, 0.1834], ["Si", 0.0, 0.0, 0.1467], ["Si", 0.3, 0.1, 0.1467], ["Si", 0.2, 0.4, 0.1467], ["Si", 0.5, 0.5, 0.1467], ["Si", 0.4, 0.8, 0.1467], ["Si", 0.7, 0.9, 0.1467], ["Si", 0.6, 0.2, 0.1467], ["Si", 0.9, 0.3, 0.1467], ["Si", 0.8, 0.6, 0.1467], ["Si", 0.1, 0.7, 0.1467], ["C", 0.25, 0.25, 0.11], ["C", 0.35, 0.95, 0.11], ["C", 0.45, 0.65, 0.11], ["C", 0.55, 0.35, 0.11], ["C", 0.65, 0.05, 0.11], ["C", 0.75, 0.75, 0.11], ["C", 0.85, 0.45, 0.11], ["C", 0.95, 0.15, 0.11], ["C", 0.05, 0.85, 0.11], ["C", 0.15, 0.55, 0.11], ["Si", 0.1017, 0.1929, 0.0735], ["Si", 0.2021, 0.8932, 0.0735], ["Si", 0.301, 0.5964, 0.0738], ["Si", 0.4009, 0.2977, 0.0737], ["Si", 0.5001, 0.9991, 0.0742], ["Si", 0.6, 0.7, 0.0738], ["Si", 0.7015, 0.3997, 0.0731], ["Si", 0.8027, 0.0969, 0.0735], ["Si", 0.9013, 0.7965, 0.0731], ["Si", 0.0004, 0.4963, 0.0725], ["C", 0.1543, 0.04, 0.0367], ["C", 0.4525, 0.1462, 0.0366], ["C", 0.3517, 0.4465, 0.0372], ["C", 0.6502, 0.5504, 0.0365], ["C", 0.5495, 0.852, 0.0371], ["C", 0.8558, 0.9458, 0.0362], ["C", 0.7513, 0.247, 0.0357], ["C", 0.0506, 0.3426, 0.0366], ["C", 0.9533, 0.6456, 0.0335], ["C", 0.2524, 0.7412, 0.0362], ["Si", 0.0149, 0.9752, 0.9976], ["Si", 0.3043, 0.0891, 0.0008], ["Si", 0.2042, 0.3885, 0.0017], ["Si", 0.4989, 0.5005, 0.0003], ["Si", 0.4027, 0.795, 0.0005], ["Si", 0.6999, 0.9067, 0.0023], ["Si", 0.5974, 0.2042, 0.0003], ["Si", 0.9108, 0.2692, 0.0006], ["Si", 0.7928, 0.6174, 0.9996], ["Si", 0.1089, 0.6877, 0.9964], ["Si", 0.2423, 0.9557, 0.8057], ["B", 0.8815, 0.239, 0.6937], ["N", 0.5, 0.6867, 0.7141], ["Si", 0.5395, 0.8773, 0.5261], ["N", 0.753, 0.5696, 0.7603], ["N", 0.6243, 0.0311, 0.5328], ["B", 0.2921, 0.9997, 0.7078], ["B", 0.7495, 0.3727, 0.8432], ["N", 0.6575, 0.8645, 0.7279], ["N", 0.4469, 0.6455, 0.9688], ["N", 0.6032, 0.4722, 0.5753], ["N", 0.0181, 0.2913, 0.6946], ["N", 0.8375, 0.972, 0.4714], ["Si", 0.6283, 0.2843, 0.7553], ["B", 0.8158, 0.0837, 0.8567], ["Si", 0.5297, 0.3471, 0.9119], ["B", 0.5215, 0.3839, 0.6737], ["Si", 0.6963, 0.829, 0.8616], ["N", 0.3056, 0.7472, 0.8888], ["N", 0.0247, 0.5742, 0.8941], ["N", 0.9941, 0.0909, 0.7526], ["B", 0.8672, 0.4846, 0.781], ["B", 0.1594, 0.6186, 0.5825], ["N", 0.1502, 0.5281, 0.9683], ["N", 0.3765, 0.3102, 0.8224], ["N", 0.6395, 0.8192, 0.8093], ["N", 0.9332, 0.1235, 0.8848], ["N", 0.8799, 0.8192, 0.7707], ["N", 0.5524, 0.407, 0.7218], ["Si", 0.9495, 0.2216, 0.585], ["N", 0.6247, 0.3129, 0.6444], ["N", 0.7002, 0.0096, 0.8807], ["Si", 0.6806, 0.593, 0.5352], ["N", 0.7636, 0.9534, 0.6011], ["B", 0.9439, 0.6867, 0.8866], ["N", 0.1796, 0.0538, 0.9037], ["B", 0.9822, 0.6484, 0.518], ["N", 0.4681, 0.4962, 0.8869], ["N", 0.209, 0.3301, 0.7464], ["N", 0.0845, 0.8365, 0.9622], ["B", 0.2344, 0.2161, 0.5687], ["N", 0.1269, 0.6833, 0.5389], ["B", 0.1305, 0.2345, 0.4988], ["N", 0.8607, 0.7802, 0.8735], ["Si", 0.569, 0.5675, 0.7474], ["N", 0.5091, 0.1464, 0.7508], ["N", 0.3493, 0.8624, 0.5424], ["Si", 0.0929, 0.432, 0.7188], ["B", 0.3917, 0.1034, 0.7769], ["N", 0.6381, 0.3579, 0.8105], ["Si", 0.2304, 0.8911, 0.9254], ["N", 0.8459, 0.3917, 0.6022], ["N", 0.653, 0.5606, 0.4773], ["N", 0.8488, 0.9166, 0.6742], ["B", 0.1079, 0.4889, 0.924], ["N", 0.36, 0.3023, 0.5598], ["Si", 0.2434, 0.2212, 0.9158], ["B", 0.8705, 0.0188, 0.637], ["B", 0.7065, 0.688, 0.9341], ["B", 0.8629, 0.7719, 0.6607], ["N", 0.5434, 0.8514, 0.4695], ["N", 0.0832, 0.9805, 0.8312], ["B", 0.7219, 0.8345, 0.7717], ["N", 0.648, 0.0549, 0.968], ["N", 0.8863, 0.4174, 0.826], ["B", 0.7202, 0.9497, 0.6936], ["B", 0.5186, 0.0595, 0.712], ["N", 0.795, 0.2463, 0.7384], ["B", 0.6921, 0.3875, 0.6059], ["B", 0.868, 0.1543, 0.7678], ["Si", 0.4501, 0.6612, 0.9099], ["N", 0.1752, 0.5415, 0.6808], ["N", 0.7481, 0.7697, 0.9721], ["B", 0.7269, 0.0463, 0.5679], ["N", 0.1371, 0.0802, 0.4736], ["Si", 0.7628, 0.1075, 0.5024], ["N", 0.1831, 0.52, 0.8212], ["B", 0.1474, 0.0638, 0.6321], ["B", 0.3024, 0.9676, 0.5686], ["B", 0.5111, 0.8275, 0.7167], ["Si", 0.4933, 0.4394, 0.832], ["B", 0.7267, 0.8098, 0.5936], ["N", 0.0989, 0.2492, 0.5525], ["N", 0.4258, 0.9409, 0.7027], ["N", 0.6304, 0.0675, 0.6808], ["N", 0.2555, 0.0747, 0.5929], ["Si", 0.2857, 0.4142, 0.7884], ["N", 0.2641, 0.0547, 0.7543], ["Si", 0.4228, 0.4428, 0.5904], ["N", 0.4377, 0.1694, 0.4702], ["N", 0.1365, 0.3598, 0.8977], ["Si", 0.2817, 0.6711, 0.8261], ["N", 0.2538, 0.7946, 0.7914], ["B", 0.6832, 0.1842, 0.6574], ["N", 0.426, 0.5534, 0.7935], ["N", 0.8289, 0.1664, 0.654], ["Si", 0.9005, 0.6683, 0.7412], ["N", 0.2507, 0.7588, 0.4697], ["N", 0.0461, 0.6114, 0.6135], ["N", 0.3768, 0.0623, 0.8241], ["N", 0.9596, 0.6595, 0.4704], ["N", 0.7936, 0.71, 0.6232], ["N", 0.702, 0.3569, 0.8892], ["N", 0.954, 0.6857, 0.6865], ["N", 0.6068, 0.7381, 0.9011], ["Si", 0.1272, 0.1694, 0.7244], ["N", 0.9629, 0.1198, 0.9712], ["Si", 0.9557, 0.964, 0.7908], ["B", 0.2855, 0.5165, 0.6482], ["N", 0.7646, 0.5503, 0.9452], ["B", 0.9233, 0.1834, 0.93], ["N", 0.7431, 0.2456, 0.4677], ["N", 0.3493, 0.9376, 0.9676], ["N", 0.0096, 0.0724, 0.6164], ["N", 0.5473, 0.3505, 0.9693], ["N", 0.8758, 0.3204, 0.946], ["N", 0.1922, 0.0618, 0.679], ["B", 0.7829, 0.4152, 0.9268], ["B", 0.3929, 0.1872, 0.8483], ["B", 0.6654, 0.0351, 0.9233], ["Si", 0.8848, 0.5691, 0.5987], ["Si", 0.0501, 0.4519, 0.8524], ["N", 0.2876, 0.5653, 0.6002], ["N", 0.9898, 0.5228, 0.7553], ["N", 0.051, 0.3415, 0.4696], ["N", 0.8207, 0.155, 0.5535], ["N", 0.3527, 0.449, 0.4716], ["N", 0.4176, 0.2133, 0.8969], ["B", 0.0612, 0.0529, 0.8725], ["N", 0.2536, 0.2404, 0.9726], ["N", 0.4063, 0.4288, 0.6492], ["Si", 0.3475, 0.2942, 0.5015], ["B", 0.2378, 0.7635, 0.5171], ["B", 0.0606, 0.6159, 0.6613], ["N", 0.8223, 0.0786, 0.8086], ["N", 0.6368, 0.7595, 0.5558], ["N", 0.862, 0.6, 0.5428]]}, "definitions": "The barrier for holes is the channel's valence edge less the insulator's, and that for electrons is the insulator's conduction edge less the channel's. By our own rule, the glass's valence edge passes over one filled level for every 20 anions, which in oxides usually puts it 0.2 to 0.7 eV under the highest, and with nitrogen can put it further. Its conduction edge passes over up to as many empty levels that are spread over fewer than ten atoms.", "run_times": ["r²SCAN and HSE06 on the channel's crystal in our DFT code (8 atoms): 9 s on 16 vCPUs (AMD EPYC).", "melt, quench and vibrations of the glass with PET-MAD, 6 runs (143 atoms): 1,501 to 4,120 s each on 4 vCPUs (AMD EPYC, Intel Xeon).", "r²SCAN relaxation of the glass in our DFT code, 4 runs (143 atoms): 183 to 341 s each on 16 vCPUs (Intel Xeon).", "levels of the glass in our DFT code, once with HSE06 and twice with dielectric-dependent PBE0, 4 runs (143 atoms): 163 to 369 s each on 16 vCPUs (AMD EPYC, Intel Xeon).", "r²SCAN relaxation of the glass in our DFT code, with no result, 2 runs: 175 to 1,071 s each on 16 vCPUs (AMD EPYC, Intel Xeon).", "melt and quench of the insulator on the channel with PET-MAD, 10 runs (267 atoms): 775 to 1,856 s each on 16 vCPUs (AMD EPYC, Intel Xeon).", "r²SCAN relaxation of the stack in our DFT code, 10 runs (267 atoms): 91 to 273 s each on 16 vCPUs (AMD EPYC, Intel Xeon)."]}